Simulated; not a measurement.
{"series": "A free film of a compound in the phase polar orthorhombic (Pca2₁) with (001) faces, 6 layers of cations thick, at -1.5% biaxial strain, with 1 × (OH⁻ added on the polarisation's positive face and H⁺ added on its negative one) in the cell", "what_changes": "the compound", "about": "These values are gathered from the members' own records, and the series may have further members that aren't given here. A pair of members is compared in the methods that have both. The methods disagree on it if two put it in opposite orders, each by more than any stated margin, and it's otherwise too close to tell if one is within that margin. Signs are counted likewise. A percentage is null where the mean size is within the margin. Agreement between methods doesn't show that they're right.", "quantities": [{"quantity": "the mean surface energy of its two faces, against free H2O at 0 K, in J/m²", "methods_and_checks": ["Single points, in VASP unless another code is named, on r²SCAN+rVV10 structures that the learned potential PET-MAD searched, at 0 K with static nuclei. One-shot HSE06 is HSE06's energy and levels on r²SCAN+rVV10's orbitals, without self-consistency. It hasn't been checked against measurements. A search with twice the effort, from another seed, found a lower form, by over 0.02 J/m², in 3 of 34 films with an ending or moved ions that keep their phase. The largest gain was 0.09 J/m², or 8% of their mean surface energy. The records give the forms so found, but a film with no such start may have missed as much."], "members": [{"member": "HfO2", "r²SCAN+rVV10": 1.58, "r²SCAN": 1.372, "PBEsol": 1.27, "LDA": 1.379, "one-shot HSE06": 1.291, "HSE06": 1.286}, {"member": "ZrO2", "r²SCAN+rVV10": 1.425, "r²SCAN": 1.236, "PBEsol": 1.157, "LDA": 1.268, "one-shot HSE06": 1.185, "HSE06": 1.182}, {"member": "Hf0.5Zr0.5O2", "r²SCAN+rVV10": 1.488, "r²SCAN": 1.29, "PBEsol": 1.201, "LDA": 1.31, "one-shot HSE06": 1.227, "HSE06": 1.223}], "agreement": {"margin": 0.02, "all methods": {"on_each_member's_sign": {"agree": 3, "disagree": 0}, "on_each_pair's_order": {"agree": 3, "disagree": 0}}, "r²SCAN against r²SCAN+rVV10": {"on_each_member's_sign": {"agree": 3, "disagree": 0}, "on_each_pair's_order": {"agree": 3, "disagree": 0}, "mean_difference": -0.198, "mean_absolute_difference_as_percent_of_the_mean_size": 13.2, "mean_absolute_difference_in_changes_between_members_as_percent_of_their_mean_size": 12.3}, "PBEsol against r²SCAN+rVV10": {"on_each_member's_sign": {"agree": 3, "disagree": 0}, "on_each_pair's_order": {"agree": 3, "disagree": 0}, "mean_difference": -0.288, "mean_absolute_difference_as_percent_of_the_mean_size": 19.3, "mean_absolute_difference_in_changes_between_members_as_percent_of_their_mean_size": 27.1}, "LDA against r²SCAN+rVV10": {"on_each_member's_sign": {"agree": 3, "disagree": 0}, "on_each_pair's_order": {"agree": 3, "disagree": 0}, "mean_difference": -0.179, "mean_absolute_difference_as_percent_of_the_mean_size": 11.9, "mean_absolute_difference_in_changes_between_members_as_percent_of_their_mean_size": 28.4}, "one-shot HSE06 against r²SCAN+rVV10": {"on_each_member's_sign": {"agree": 3, "disagree": 0}, "on_each_pair's_order": {"agree": 3, "disagree": 0}, "mean_difference": -0.263, "mean_absolute_difference_as_percent_of_the_mean_size": 17.6, "mean_absolute_difference_in_changes_between_members_as_percent_of_their_mean_size": 31.6}, "HSE06 against r²SCAN+rVV10": {"on_each_member's_sign": {"agree": 3, "disagree": 0}, "on_each_pair's_order": {"agree": 3, "disagree": 0}, "mean_difference": -0.267, "mean_absolute_difference_as_percent_of_the_mean_size": 17.8, "mean_absolute_difference_in_changes_between_members_as_percent_of_their_mean_size": 32.9}}}, {"quantity": "the film's energy over the compound's usual crystal, against free H2O at 0 K, in meV per cation", "methods_and_checks": ["Single points, in VASP unless another code is named, on r²SCAN+rVV10 structures that the learned potential PET-MAD searched, at 0 K with static nuclei. One-shot HSE06 is HSE06's energy and levels on r²SCAN+rVV10's orbitals, without self-consistency. It hasn't been checked against measurements. A search with twice the effort, from another seed, found a lower form, by over 0.02 J/m², in 3 of 34 films with an ending or moved ions that keep their phase. The largest gain was 0.09 J/m², or 8% of their mean surface energy. The records give the forms so found, but a film with no such start may have missed as much."], "members": [{"member": "HfO2", "r²SCAN+rVV10": 487.2, "r²SCAN": 456.2, "PBEsol": 419.8, "LDA": 414.4, "one-shot HSE06": 439.5, "HSE06": 438.7}, {"member": "ZrO2", "r²SCAN+rVV10": 441.5, "r²SCAN": 412.0, "PBEsol": 378.3, "LDA": 375.7, "one-shot HSE06": 399.9, "HSE06": 399.7}, {"member": "Hf0.5Zr0.5O2", "r²SCAN+rVV10": 460.2, "r²SCAN": 429.9, "PBEsol": 395.4, "LDA": 391.2, "one-shot HSE06": 416.3, "HSE06": 415.7}], "agreement": {"margin": 3.0, "all methods": {"on_each_member's_sign": {"agree": 3, "disagree": 0}, "on_each_pair's_order": {"agree": 3, "disagree": 0}}, "r²SCAN against r²SCAN+rVV10": {"on_each_member's_sign": {"agree": 3, "disagree": 0}, "on_each_pair's_order": {"agree": 3, "disagree": 0}, "mean_difference": -30.3, "mean_absolute_difference_as_percent_of_the_mean_size": 6.5, "mean_absolute_difference_in_changes_between_members_as_percent_of_their_mean_size": 3.3}, "PBEsol against r²SCAN+rVV10": {"on_each_member's_sign": {"agree": 3, "disagree": 0}, "on_each_pair's_order": {"agree": 3, "disagree": 0}, "mean_difference": -65.1, "mean_absolute_difference_as_percent_of_the_mean_size": 14.1, "mean_absolute_difference_in_changes_between_members_as_percent_of_their_mean_size": 9.2}, "LDA against r²SCAN+rVV10": {"on_each_member's_sign": {"agree": 3, "disagree": 0}, "on_each_pair's_order": {"agree": 3, "disagree": 0}, "mean_difference": -69.2, "mean_absolute_difference_as_percent_of_the_mean_size": 14.9, "mean_absolute_difference_in_changes_between_members_as_percent_of_their_mean_size": 15.3}, "one-shot HSE06 against r²SCAN+rVV10": {"on_each_member's_sign": {"agree": 3, "disagree": 0}, "on_each_pair's_order": {"agree": 3, "disagree": 0}, "mean_difference": -44.4, "mean_absolute_difference_as_percent_of_the_mean_size": 9.6, "mean_absolute_difference_in_changes_between_members_as_percent_of_their_mean_size": 13.3}, "HSE06 against r²SCAN+rVV10": {"on_each_member's_sign": {"agree": 3, "disagree": 0}, "on_each_pair's_order": {"agree": 3, "disagree": 0}, "mean_difference": -44.9, "mean_absolute_difference_as_percent_of_the_mean_size": 9.7, "mean_absolute_difference_in_changes_between_members_as_percent_of_their_mean_size": 14.7}}}, {"quantity": "the film's gap, in eV", "methods_and_checks": ["Single points, in VASP unless another code is named, on r²SCAN+rVV10 structures that the learned potential PET-MAD searched, at 0 K with static nuclei. One-shot HSE06 is HSE06's energy and levels on r²SCAN+rVV10's orbitals, without self-consistency. The crystals' ionisation energies in HSE06, one-shot or self-consistent, against 9 from photoemission on oxides and GaN: 7% off on average (our mark is 10%), and 3 are too large in size; the changes between them are 71% off (mark 50%), and 24 of 27 go the right way. This missed our marks. A search with twice the effort, from another seed, found a lower form, by over 0.02 J/m², in 3 of 34 films with an ending or moved ions that keep their phase. The largest gain was 0.09 J/m², or 8% of their mean surface energy. The records give the forms so found, but a film with no such start may have missed as much. With hydrogen on the faces, the levels depend on which of several nearly tied arrangements is lowest. In 33 of our first 94 watered films with several forms, those within 0.1 eV of each other differed by over 0.5 eV in the vacuum's step, and by up to 1.9 eV, or 30% of an ionisation energy. One-shot gaps are wider than self-consistent ones by 10% in TiO2, 32% in CeO2, and within 5% of them in our other compounds that had both."], "members": [{"member": "HfO2", "r²SCAN+rVV10": 3.71, "one-shot HSE06": 4.93, "HSE06": 4.9}, {"member": "ZrO2", "r²SCAN+rVV10": 3.32, "one-shot HSE06": 4.58, "HSE06": 4.55}, {"member": "Hf0.5Zr0.5O2", "r²SCAN+rVV10": 3.51, "one-shot HSE06": 4.78, "HSE06": 4.75}], "agreement": {"margin": 0.05, "all methods": {"on_each_member's_sign": {"agree": 3, "disagree": 0}, "on_each_pair's_order": {"agree": 3, "disagree": 0}}, "one-shot HSE06 against r²SCAN+rVV10": {"on_each_member's_sign": {"agree": 3, "disagree": 0}, "on_each_pair's_order": {"agree": 3, "disagree": 0}, "mean_difference": 1.25, "mean_absolute_difference_as_percent_of_the_mean_size": 35.6, "mean_absolute_difference_in_changes_between_members_as_percent_of_their_mean_size": 12.8}, "HSE06 against r²SCAN+rVV10": {"on_each_member's_sign": {"agree": 3, "disagree": 0}, "on_each_pair's_order": {"agree": 3, "disagree": 0}, "mean_difference": 1.22, "mean_absolute_difference_as_percent_of_the_mean_size": 34.7, "mean_absolute_difference_in_changes_between_members_as_percent_of_their_mean_size": 12.8}}}, {"quantity": "the crystal's ionisation energy through the film's faces, as their mean, in eV", "methods_and_checks": ["Single points, in VASP unless another code is named, on r²SCAN+rVV10 structures that the learned potential PET-MAD searched, at 0 K with static nuclei. One-shot HSE06 is HSE06's energy and levels on r²SCAN+rVV10's orbitals, without self-consistency. The crystals' ionisation energies in HSE06, one-shot or self-consistent, against 9 from photoemission on oxides and GaN: 7% off on average (our mark is 10%), and 3 are too large in size; the changes between them are 71% off (mark 50%), and 24 of 27 go the right way. This missed our marks. A search with twice the effort, from another seed, found a lower form, by over 0.02 J/m², in 3 of 34 films with an ending or moved ions that keep their phase. The largest gain was 0.09 J/m², or 8% of their mean surface energy. The records give the forms so found, but a film with no such start may have missed as much. With hydrogen on the faces, the levels depend on which of several nearly tied arrangements is lowest. In 33 of our first 94 watered films with several forms, those within 0.1 eV of each other differed by over 0.5 eV in the vacuum's step, and by up to 1.9 eV, or 30% of an ionisation energy. One-shot gaps are wider than self-consistent ones by 10% in TiO2, 32% in CeO2, and within 5% of them in our other compounds that had both."], "members": [{"member": "HfO2", "r²SCAN+rVV10": 7.05, "one-shot HSE06": 7.8, "HSE06": 7.78}, {"member": "ZrO2", "r²SCAN+rVV10": 6.94, "one-shot HSE06": 7.69, "HSE06": 7.66}, {"member": "Hf0.5Zr0.5O2", "r²SCAN+rVV10": 7.01, "one-shot HSE06": 7.76, "HSE06": 7.73}], "agreement": {"margin": 0.05, "all methods": {"on_each_member's_sign": {"agree": 3, "disagree": 0}, "on_each_pair's_order": {"agree": 2, "disagree": 0, "too_close_to_tell": 1}}, "one-shot HSE06 against r²SCAN+rVV10": {"on_each_member's_sign": {"agree": 3, "disagree": 0}, "on_each_pair's_order": {"agree": 2, "disagree": 0, "too_close_to_tell": 1}, "mean_difference": 0.75, "mean_absolute_difference_as_percent_of_the_mean_size": 10.7, "mean_absolute_difference_in_changes_between_members_as_percent_of_their_mean_size": 0.0}, "HSE06 against r²SCAN+rVV10": {"on_each_member's_sign": {"agree": 3, "disagree": 0}, "on_each_pair's_order": {"agree": 2, "disagree": 0, "too_close_to_tell": 1}, "mean_difference": 0.723, "mean_absolute_difference_as_percent_of_the_mean_size": 10.3, "mean_absolute_difference_in_changes_between_members_as_percent_of_their_mean_size": 9.1}}}, {"quantity": "the mean surface stress, in N/m", "methods_and_checks": ["Single points, in VASP unless another code is named, on r²SCAN+rVV10 structures that the learned potential PET-MAD searched, at 0 K with static nuclei. One-shot HSE06 is HSE06's energy and levels on r²SCAN+rVV10's orbitals, without self-consistency. It hasn't been checked against measurements. A search with twice the effort, from another seed, found a lower form, by over 0.02 J/m², in 3 of 34 films with an ending or moved ions that keep their phase. The largest gain was 0.09 J/m², or 8% of their mean surface energy. The records give the forms so found, but a film with no such start may have missed as much."], "members": [{"member": "HfO2", "r²SCAN+rVV10": 1.46}, {"member": "ZrO2", "r²SCAN+rVV10": 1.41}, {"member": "Hf0.5Zr0.5O2", "r²SCAN+rVV10": 1.39}]}, {"quantity": "the vacuum's level beside the polarisation's negative face, over that beside its positive one, in eV", "methods_and_checks": ["Single points, in VASP unless another code is named, on r²SCAN+rVV10 structures that the learned potential PET-MAD searched, at 0 K with static nuclei. One-shot HSE06 is HSE06's energy and levels on r²SCAN+rVV10's orbitals, without self-consistency. It hasn't been checked against measurements. A search with twice the effort, from another seed, found a lower form, by over 0.02 J/m², in 3 of 34 films with an ending or moved ions that keep their phase. The largest gain was 0.09 J/m², or 8% of their mean surface energy. The records give the forms so found, but a film with no such start may have missed as much. With hydrogen on the faces, the levels depend on which of several nearly tied arrangements is lowest. In 33 of our first 94 watered films with several forms, those within 0.1 eV of each other differed by over 0.5 eV in the vacuum's step, and by up to 1.9 eV, or 30% of an ionisation energy."], "members": [{"member": "HfO2", "r²SCAN+rVV10": 0.36, "r²SCAN": 0.35, "PBEsol": 0.33, "LDA": 0.34}, {"member": "ZrO2", "r²SCAN+rVV10": 0.48, "r²SCAN": 0.48, "PBEsol": 0.44, "LDA": 0.43}, {"member": "Hf0.5Zr0.5O2", "r²SCAN+rVV10": 0.46, "r²SCAN": 0.46, "PBEsol": 0.42, "LDA": 0.42}], "agreement": {"margin": 0.05, "all methods": {"on_each_member's_sign": {"agree": 3, "disagree": 0}, "on_each_pair's_order": {"agree": 2, "disagree": 0, "too_close_to_tell": 1}}, "r²SCAN against r²SCAN+rVV10": {"on_each_member's_sign": {"agree": 3, "disagree": 0}, "on_each_pair's_order": {"agree": 2, "disagree": 0, "too_close_to_tell": 1}, "mean_difference": -0.00333, "mean_absolute_difference_as_percent_of_the_mean_size": 0.8, "mean_absolute_difference_in_changes_between_members_as_percent_of_their_mean_size": 8.3}, "PBEsol against r²SCAN+rVV10": {"on_each_member's_sign": {"agree": 3, "disagree": 0}, "on_each_pair's_order": {"agree": 2, "disagree": 0, "too_close_to_tell": 1}, "mean_difference": -0.0367, "mean_absolute_difference_as_percent_of_the_mean_size": 8.5, "mean_absolute_difference_in_changes_between_members_as_percent_of_their_mean_size": 8.3}, "LDA against r²SCAN+rVV10": {"on_each_member's_sign": {"agree": 3, "disagree": 0}, "on_each_pair's_order": {"agree": 2, "disagree": 0, "too_close_to_tell": 1}, "mean_difference": -0.0367, "mean_absolute_difference_as_percent_of_the_mean_size": 8.5, "mean_absolute_difference_in_changes_between_members_as_percent_of_their_mean_size": 25.0}}}, {"quantity": "the polar shift in the film's middle, as a percentage of the crystal's", "methods_and_checks": ["Single points, in VASP unless another code is named, on r²SCAN+rVV10 structures that the learned potential PET-MAD searched, at 0 K with static nuclei. One-shot HSE06 is HSE06's energy and levels on r²SCAN+rVV10's orbitals, without self-consistency. It hasn't been checked against measurements. A search with twice the effort, from another seed, found a lower form, by over 0.02 J/m², in 3 of 34 films with an ending or moved ions that keep their phase. The largest gain was 0.09 J/m², or 8% of their mean surface energy. The records give the forms so found, but a film with no such start may have missed as much. With hydrogen on the faces, the levels depend on which of several nearly tied arrangements is lowest. In 33 of our first 94 watered films with several forms, those within 0.1 eV of each other differed by over 0.5 eV in the vacuum's step, and by up to 1.9 eV, or 30% of an ionisation energy."], "members": [{"member": "HfO2", "r²SCAN+rVV10": 107.0}, {"member": "ZrO2", "r²SCAN+rVV10": 106.0}, {"member": "Hf0.5Zr0.5O2", "r²SCAN+rVV10": 106.0}]}]}